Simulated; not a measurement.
{"formula": "CrRh6Al", "space_group": "P4/mmm", "property": "Bader charges", "method": {"name": "r²SCAN, with Bader's analysis of the density", "program": "our DFT code", "known_error": "In our tests on over 100 crystals, our DFT code's and VASP's mean charges of an element differed by 0.01 e in the median, and by about 0.3 e at most, in perchlorates, where our DFT code's match a calculation with all the electrons."}, "notes": ["A Bader charge is not an oxidation state: in a salt it's usually smaller, and in an alloy it also counts how the atoms share the space.", "Our own script averages the atoms' charges, and gives any maximum of the density on a bond between two like atoms of a non-metal or metalloid to those atoms.", "Electrons between the atoms, as in an electride, count as an atom's unless the density has a maximum there.", "The remaining notes are on the crystal's structure and ground state.", "r²SCAN puts the magnetic metals Cr, Fe and Co too low in energy beside many of their compounds, so one that has been made can seem unstable, most of all where that element is among its competing phases.", "r²SCAN can give a metal moments that are too large, or that the real one lacks, and can choose the wrong order."], "values": {"mean_charges_e": {"Cr": 1.04, "Rh": -0.51, "Al": 2.03}, "mean_basin_volumes_Å3": {"Cr": 9.5, "Rh": 15.6, "Al": 5.4}}, "structure": {"cell": {"a": 5.351, "c": 3.789}, "sites": [["Cr", "1a", 0, 0, 0], ["Rh", "2f", 0, 0.5, 0], ["Rh", "4k", 0.2472, 0.2472, 0.5], ["Al", "1c", 0.5, 0.5, 0]], "relaxed_in": "r²SCAN", "starting_structure": "a calculated one from the Alexandria database"}, "ground_state": {"method": "r²SCAN", "program": "our DFT code", "energy_above_hull_meV_per_atom": 44, "magnetic_order": "antiferromagnetic"}, "run_times": {"this_property": ["Our DFT code, r²SCAN single point with Bader charges (16 atoms, 392 k-points, spin-polarised): 37 s on 16 vCPUs (Intel Xeon)."]}}